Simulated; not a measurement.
{"formula": "NaTlLaCl5", "space_group": "C2/c", "property": "orbital make-up of the electronic states", "method": {"name": "r²SCAN+rVV10, with Löwdin's projections of the states", "program": "our DFT code", "known_error": "In our tests on 61 crystals, our DFT code and VASP agreed within 0.05 eV on a centre and 1 point on a share nine times in ten, but another choice of orbitals often changes a share by 10 to 60% of itself, and typically moves a centre by 0.1 eV, or by 0.3 for an early metal's d and 0.7 for a metal's p."}, "notes": ["Our DFT code projects the states on free atoms' orbitals, made orthogonal by Löwdin's method, and our own script averages over energy, so counts and shares are approximate.", "A shell's centre is the mean energy of the middle 80% of its filled states, over all its element's atoms, and its marks are the means around their 10% and 90% points. Its count includes its share of the bonds, so a formally empty shell has one too.", "Energies are from the valence-band top, and states are counted down to −12 eV, or −17 for Tl 6s, Tl 6p, La 5d and Cl 3p. A shell may have gaps between its marks, so its centre is a mean and needn't be a level. Weight in a distant band can pull a mark far out, and the centre too.", "The shares of the highest filled and the lowest empty state are means over any states that are degenerate with them. Those within 0.3 eV can differ, since a flatter band nearby can outweigh that state.", "The rest of the states lies in shells that aren't named, such as most elements' outer s, or in no orbital, as between the atoms. Most metals' empty p shells aren't projected on, so their neighbours' counts and shares take in part of that weight.", "The d shell of La is wide enough to take in part of the neighbours' states, so its weight in the filled states can be too high.", "The f shell of La is empty in the free atom, so its count is mixed in from other states, and its weight in the filled states depends much on the projection.", "r²SCAN puts the empty f levels of La too low, so their share of the lowest empty states can be too high.", "These states are calculated without spin–orbit coupling, which would split Tl 6p.", "The remaining notes are on the crystal's structure and ground state.", "Without spin–orbit coupling, the gap in r²SCAN+rVV10 of a halide of Tl or Pb is typically about 10% too narrow.", "With spin–orbit coupling a gap in r²SCAN+rVV10 is usually too narrow, so it needn't be nearer the real one than the gap without."], "values": {"filled_shells": {"Tl 6s": {"electrons_per_atom": 2.0, "centre_eV": -2.67, "lower_mark_eV": -3.8, "upper_mark_eV": -0.2}, "Tl 6p": {"electrons_per_atom": 0.7, "centre_eV": null, "lower_mark_eV": null, "upper_mark_eV": -1.1}, "La 5d": {"electrons_per_atom": 1.5, "centre_eV": null, "lower_mark_eV": null, "upper_mark_eV": -1.1}, "La 4f": {"electrons_per_atom": 0.2, "centre_eV": -1.14, "lower_mark_eV": -1.9, "upper_mark_eV": -0.5}, "Cl 3p": {"electrons_per_atom": 5.5, "centre_eV": -1.39, "lower_mark_eV": -2.4, "upper_mark_eV": -0.6}}, "shares_within_0.3_eV_of_the_valence_band_top_percent": {"Cl 3p": 67, "Tl 6s": 29, "La 5d": 2, "La 4f": 1, "the rest": 1}, "shares_within_0.3_eV_of_the_conduction_band_bottom_percent": {"La 4f": 92, "La 5d": 3, "Tl 6p": 2, "Cl 3p": 2, "the rest": 1}, "shares_of_the_highest_filled_state_percent": {"Cl 3p": 66, "Tl 6s": 32, "La 4f": 1, "the rest": 1}, "shares_of_the_lowest_empty_state_percent": {"La 4f": 94, "Tl 6p": 3, "the rest": 2}}, "structure": {"cell": {"a": 8.535, "b": 12.588, "c": 9.8, "beta": 105.25}, "sites": [["Na", "4e", 0, 0.3278, 0.25], ["Tl", "4e", 0, 0.6299, 0.25], ["La", "4a", 0, 0, 0], ["Cl", "4e", 0, 0.8896, 0.25], ["Cl", "8f", 0.138, 0.1861, 0.1243], ["Cl", "8f", 0.1821, 0.4325, 0.4736]], "relaxed_in": "r²SCAN+rVV10", "starting_structure": "a calculated one from the Alexandria database"}, "ground_state": {"method": "r²SCAN+rVV10", "program": "our DFT code", "energy_above_hull_meV_per_atom": 125, "magnetic_order": "none"}, "notes_on_the_results": {"notes": ["Part of Tl 6p lies far down, among the s bands, which pull its lower mark down to −13.9 eV, and can pull its centre too, which comes out at −3.94 eV, so neither is given as a value.", "Part of La 5d lies far down, among the s bands, which pull its lower mark down to −13.6 eV, and can pull its centre too, which comes out at −3.57 eV, so neither is given as a value."]}, "run_times": {"this_property": ["Our DFT code, r²SCAN+rVV10 single point with density of states (16 atoms, 48 k-points, 384-point k-mesh for the density of states): 57 s on 16 vCPUs (Intel Xeon)."]}}